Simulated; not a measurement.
{"material": "amorphous Zr₀.₈Ga₀.₂O₁.₉ on monolayer MoS₂", "family": "amorphous insulators on monolayer channels", "design": {"channel": "MoS2", "host": "Zr", "guest": "Ga", "share": 0.2, "nitrogen": 0}, "what": "one cell of amorphous Zr₀.₈Ga₀.₂O₁.₉", "formula": "Ga8Zr32O76", "method": "Quenched from the melt with the learned potential PET-MAD, which also gave the vibrations, and relaxed with its cell in r²SCAN (our DFT code). The gap with vibrations is from one snapshot, so its difference from the gap at rest is noisy. A gap is at Γ. It passes over one filled level for every 20 anions, and up to as many empty ones that are spread over fewer than ten atoms. The optical permittivity is from r²SCAN in VASP.", "check_against_measurements": {"summary": "This method failed its check, against 20 barriers for holes by photoemission on MoS₂ and WS₂ of one or more layers. A change of insulator was 1.31 eV off (root mean square), where 0.5 was allowed and predicting no change gives 1.28. The values were 1.0 eV off, and the worst, one each of TiO₂ and ZnO, 2.5 eV. Three changes of channel on silica were 0.95 eV off, against 0.57. Six conduction edges by internal photoemission were from 0.4 eV too low to 1.4 eV too high. These figures are from before hydrogen was tethered to the anions in the melt. The channel's gap, which the barrier for electrons subtracts, is unchecked, as are the density, the permittivity and the bonds.", "properties": {}}, "caveats": ["By our own rule, a cell is partly crystallised if its cations' strongest Bragg peak is over half a perfect crystal's. Glassy ones have 0.15 to 0.4 of it, and some lie between.", "The hybrid's gaps of these glasses can miss those of real films by about 2 eV either way. Silica's is 9.9 eV against a measured 8.9 (Afanas'ev and Stesmans, 2000)."], "quench_ps": 14.4, "partly_crystallised": false, "density_g_cm3": 5.187, "optical_permittivity_zz": 4.317, "gap_ev": {"r2scan": 4.191, "hse06": 5.294, "dielectric_dependent_pbe0": 5.882, "dielectric_dependent_pbe0_with_vibrations": 5.46}, "cations": {"Ga": {"anions_around": 4.625, "median_bond_angstrom": 1.903}, "Zr": {"anions_around": 6.531, "median_bond_angstrom": 2.129}}, "largest_force_left_ev_angstrom": 0.054, "structure_from_learned_potential": {"lattice_angstrom": [[11.496, 0.0, 0.0], [0.0, 11.496, 0.0], [0.0, 0.0, 11.496]], "sites_fractional": [["O", 0.2433, 0.481, 0.2021], ["O", 0.7561, 0.2222, 0.3885], ["O", 0.3364, 0.3524, 0.7677], ["O", 0.7106, 0.4099, 0.2028], ["Zr", 0.4321, 0.8073, 0.3278], ["O", 0.5216, 0.5293, 0.0008], ["O", 0.451, 0.121, 0.7236], ["Zr", 0.2515, 0.8854, 0.7438], ["Zr", 0.0188, 0.506, 0.9278], ["Zr", 0.1936, 0.4282, 0.3875], ["O", 0.9884, 0.0039, 0.2493], ["Ga", 0.0078, 0.9343, 0.7304], ["Zr", 0.0946, 0.0446, 0.0037], ["O", 0.5671, 0.7542, 0.753], ["Zr", 0.8002, 0.1377, 0.5298], ["O", 0.2235, 0.168, 0.9434], ["Zr", 0.6214, 0.176, 0.7758], ["Zr", 0.5275, 0.9066, 0.8493], ["Zr", 0.3317, 0.8209, 0.0548], ["Zr", 0.9524, 0.6834, 0.3522], ["O", 0.9712, 0.6578, 0.5271], ["O", 0.6238, 0.1405, 0.5906], ["O", 0.147, 0.5408, 0.5733], ["O", 0.8748, 0.4338, 0.0164], ["Zr", 0.7121, 0.8263, 0.437], ["Zr", 0.9828, 0.5386, 0.6566], ["O", 0.7007, 0.6701, 0.124], ["O", 0.4477, 0.6275, 0.2866], ["O", 0.3058, 0.6481, 0.06], ["O", 0.5535, 0.9941, 0.0028], ["O", 0.5269, 0.8794, 0.4884], ["Ga", 0.4741, 0.5119, 0.4067], ["O", 0.7695, 0.621, 0.3765], ["O", 0.3436, 0.4826, 0.4983], ["O", 0.1304, 0.2392, 0.7177], ["O", 0.0956, 0.3913, 0.0411], ["Zr", 0.4799, 0.3935, 0.8869], ["Zr", 0.2339, 0.2927, 0.1155], ["O", 0.7449, 0.7469, 0.5955], ["O", 0.9262, 0.5506, 0.2235], ["O", 0.1946, 0.9324, 0.0964], ["O", 0.8464, 0.822, 0.32], ["O", 0.5568, 0.6295, 0.5117], ["O", 0.757, 0.9388, 0.1174], ["O", 0.0689, 0.6363, 0.0176], ["Zr", 0.7501, 0.295, 0.0588], ["O", 0.259, 0.7731, 0.2327], ["O", 0.1182, 0.9424, 0.8512], ["O", 0.5104, 0.1491, 0.3774], ["O", 0.3642, 0.3771, 0.0273], ["O", 0.7343, 0.1545, 0.9393], ["O", 0.0861, 0.8263, 0.4155], ["Zr", 0.2847, 0.505, 0.691], ["Zr", 0.2897, 0.1838, 0.7873], ["O", 0.7014, 0.8303, 0.9202], ["O", 0.9581, 0.1222, 0.9037], ["Zr", 0.4762, 0.0584, 0.5568], ["O", 0.9497, 0.9386, 0.025], ["O", 0.9686, 0.1757, 0.464], ["O", 0.7706, 0.9778, 0.4871], ["O", 0.5882, 0.3549, 0.7272], ["Ga", 0.5022, 0.1366, 0.0561], ["Zr", 0.165, 0.7145, 0.5223], ["O", 0.114, 0.1629, 0.1417], ["Ga", 0.5418, 0.6376, 0.878], ["O", 0.8919, 0.2492, 0.1594], ["O", 0.6127, 0.4257, 0.4401], ["O", 0.9297, 0.398, 0.7804], ["O", 0.4984, 0.7632, 0.9721], ["O", 0.0505, 0.3548, 0.2897], ["O", 0.8706, 0.8909, 0.7915], ["O", 0.8052, 0.4914, 0.609], ["O", 0.6656, 0.3702, 0.9235], ["O", 0.4541, 0.8676, 0.1606], ["Zr", 0.9976, 0.1766, 0.2887], ["Zr", 0.7698, 0.7439, 0.7655], ["Zr", 0.9647, 0.2169, 0.7669], ["Zr", 0.614, 0.291, 0.3151], ["O", 0.61, 0.817, 0.2926], ["O", 0.0298, 0.7744, 0.2063], ["Ga", 0.903, 0.8885, 0.1768], ["Zr", 0.1505, 0.9177, 0.282], ["O", 0.7946, 0.23, 0.7023], ["Ga", 0.9678, 0.4016, 0.1562], ["O", 0.1242, 0.6024, 0.3537], ["Zr", 0.4612, 0.7472, 0.6035], ["O", 0.3288, 0.1434, 0.5099], ["O", 0.2667, 0.2889, 0.2954], ["O", 0.2286, 0.0447, 0.6777], ["Ga", 0.7007, 0.5467, 0.5014], ["Zr", 0.1567, 0.6397, 0.1687], ["O", 0.1507, 0.3145, 0.5069], ["Zr", 0.7417, 0.4267, 0.7696], ["O", 0.9192, 0.635, 0.7845], ["O", 0.3438, 0.9037, 0.8936], ["O", 0.327, 0.9566, 0.3361], ["O", 0.4874, 0.2133, 0.9108], ["O", 0.6591, 0.0035, 0.7839], ["O", 0.1326, 0.5118, 0.7858], ["O", 0.1045, 0.8285, 0.6516], ["Zr", 0.4149, 0.5157, 0.1421], ["O", 0.6903, 0.5858, 0.8227], ["O", 0.4234, 0.9093, 0.6789], ["O", 0.4335, 0.5502, 0.7869], ["Zr", 0.7971, 0.9864, 0.9397], ["Zr", 0.343, 0.1341, 0.3245], ["Ga", 0.7602, 0.5603, 0.2169], ["O", 0.3321, 0.7513, 0.4705], ["O", 0.2958, 0.7036, 0.6797], ["O", 0.6127, 0.216, 0.1452], ["Zr", 0.6255, 0.8218, 0.1066], ["O", 0.4712, 0.4048, 0.2702], ["O", 0.1548, 0.0903, 0.368], ["O", 0.9798, 0.0736, 0.6524], ["O", 0.3697, 0.1534, 0.1447], ["Zr", 0.1375, 0.1482, 0.543]]}, "structure_after_r2scan": {"lattice_angstrom": [[11.435, 0.21, -0.077], [0.21, 11.576, -0.241], [-0.077, -0.241, 11.36]], "sites_fractional": [["O", 0.2514, 0.4858, 0.2111], ["O", 0.7904, 0.2049, 0.3812], ["O", 0.3327, 0.3335, 0.7699], ["O", 0.7257, 0.4073, 0.1929], ["Zr", 0.4264, 0.8078, 0.3246], ["O", 0.5181, 0.5274, 0.9884], ["O", 0.4526, 0.0994, 0.7422], ["Zr", 0.2386, 0.8934, 0.7436], ["Zr", 0.0169, 0.497, 0.9249], ["Zr", 0.1998, 0.442, 0.3887], ["O", 0.9829, 0.016, 0.262], ["Ga", 0.9855, 0.9299, 0.74], ["Zr", 0.0811, 0.0697, 0.0178], ["O", 0.5565, 0.7444, 0.7457], ["Zr", 0.8037, 0.1248, 0.5386], ["O", 0.2245, 0.1758, 0.9611], ["Zr", 0.6259, 0.1671, 0.7799], ["Zr", 0.5158, 0.9011, 0.8448], ["Zr", 0.318, 0.8239, 0.053], ["Zr", 0.9524, 0.692, 0.3499], ["O", 0.9698, 0.6625, 0.525], ["O", 0.6232, 0.123, 0.5933], ["O", 0.1454, 0.5426, 0.5607], ["O", 0.882, 0.4329, 0.0179], ["Zr", 0.7069, 0.8207, 0.4357], ["Zr", 0.981, 0.535, 0.6501], ["O", 0.6913, 0.6578, 0.1167], ["O", 0.4492, 0.6305, 0.2792], ["O", 0.2994, 0.648, 0.0568], ["O", 0.5668, 0.9896, 0.0022], ["O", 0.523, 0.8721, 0.491], ["Ga", 0.4853, 0.51, 0.3954], ["O", 0.7713, 0.6284, 0.3684], ["O", 0.3542, 0.4946, 0.4903], ["O", 0.1279, 0.2252, 0.7287], ["O", 0.103, 0.402, 0.0566], ["Zr", 0.4794, 0.3874, 0.8809], ["Zr", 0.2426, 0.2942, 0.1197], ["O", 0.7398, 0.729, 0.5895], ["O", 0.9339, 0.5566, 0.2195], ["O", 0.1843, 0.9456, 0.1009], ["O", 0.8436, 0.8282, 0.3212], ["O", 0.5541, 0.6296, 0.4996], ["O", 0.7529, 0.915, 0.1184], ["O", 0.0635, 0.6348, 0.0088], ["Zr", 0.7782, 0.2872, 0.0411], ["O", 0.2541, 0.7801, 0.2283], ["O", 0.104, 0.976, 0.8481], ["O", 0.5298, 0.1674, 0.3519], ["O", 0.3644, 0.3779, 0.0242], ["O", 0.7429, 0.1386, 0.9249], ["O", 0.0858, 0.836, 0.4175], ["Zr", 0.2785, 0.4721, 0.6707], ["Zr", 0.2909, 0.1739, 0.8046], ["O", 0.686, 0.8101, 0.9182], ["O", 0.9647, 0.1957, 0.9364], ["Zr", 0.475, 0.0389, 0.5736], ["O", 0.9351, 0.9746, 0.0291], ["O", 0.9855, 0.1898, 0.5042], ["O", 0.771, 0.9665, 0.4958], ["O", 0.574, 0.3392, 0.7212], ["Ga", 0.5198, 0.1374, 0.0586], ["Zr", 0.1588, 0.7188, 0.5245], ["O", 0.1163, 0.1783, 0.1603], ["Ga", 0.5268, 0.6307, 0.8639], ["O", 0.9023, 0.2586, 0.1725], ["O", 0.6319, 0.4283, 0.4336], ["O", 0.9228, 0.3965, 0.7739], ["O", 0.4807, 0.76, 0.9622], ["O", 0.0488, 0.3652, 0.3206], ["O", 0.8635, 0.8683, 0.8089], ["O", 0.8098, 0.4874, 0.5987], ["O", 0.6776, 0.3566, 0.9089], ["O", 0.446, 0.8684, 0.1554], ["Zr", 0.9891, 0.1879, 0.3155], ["Zr", 0.7603, 0.7276, 0.7647], ["Zr", 0.9602, 0.2173, 0.7702], ["Zr", 0.6411, 0.2916, 0.306], ["O", 0.6044, 0.8155, 0.2893], ["O", 0.0269, 0.7832, 0.201], ["Ga", 0.9026, 0.8989, 0.1818], ["Zr", 0.15, 0.9289, 0.2888], ["O", 0.7842, 0.2358, 0.6985], ["Ga", 0.977, 0.4023, 0.1672], ["O", 0.1274, 0.6141, 0.3505], ["Zr", 0.4447, 0.736, 0.5986], ["O", 0.3533, 0.1446, 0.5086], ["O", 0.2771, 0.2938, 0.3038], ["O", 0.2358, 0.0457, 0.6663], ["Ga", 0.7078, 0.5609, 0.4971], ["Zr", 0.1528, 0.641, 0.1627], ["O", 0.2029, 0.3363, 0.5423], ["Zr", 0.7319, 0.4132, 0.7463], ["O", 0.9152, 0.6281, 0.7836], ["O", 0.3325, 0.9176, 0.8959], ["O", 0.3299, 0.9655, 0.3363], ["O", 0.4954, 0.2127, 0.9164], ["O", 0.6521, 0.9857, 0.7816], ["O", 0.1265, 0.4955, 0.7728], ["O", 0.0896, 0.8326, 0.6589], ["Zr", 0.4172, 0.5174, 0.1358], ["O", 0.6789, 0.5735, 0.8089], ["O", 0.4131, 0.8988, 0.6797], ["O", 0.4202, 0.537, 0.7719], ["Zr", 0.7726, 0.9664, 0.944], ["Zr", 0.363, 0.14, 0.3214], ["Ga", 0.7655, 0.5571, 0.2078], ["O", 0.3231, 0.756, 0.4632], ["O", 0.2829, 0.7149, 0.6765], ["O", 0.6412, 0.2134, 0.1335], ["Zr", 0.6162, 0.809, 0.1028], ["O", 0.4883, 0.4069, 0.257], ["O", 0.1566, 0.1043, 0.3756], ["O", 0.9277, 0.0626, 0.6779], ["O", 0.3841, 0.156, 0.1422], ["Zr", 0.1663, 0.1708, 0.5466]]}, "run_times": ["r²SCAN and HSE06 on the channel in our DFT code, 2 runs (3 to 12 atoms): 8 to 30 s each on 16 vCPUs (AMD EPYC, Intel Xeon).", "melt, quench and vibrations of the glass with PET-MAD, 6 runs (116 atoms): 1,118 to 2,377 s each on 4 vCPUs (AMD EPYC, Intel Xeon).", "r²SCAN relaxation of the glass in our DFT code, 6 runs (116 atoms): 289 to 874 s each on 16 vCPUs (AMD EPYC, Intel Xeon).", "levels of the glass in our DFT code, once with HSE06 and twice with dielectric-dependent PBE0, 6 runs (116 atoms): 383 to 644 s each on 16 vCPUs (AMD EPYC, Intel Xeon).", "melt and quench of the film with PET-MAD, 16 runs (128 atoms): 2,256 to 2,701 s each on 4 vCPUs (AMD EPYC).", "relaxation of the sheet on the film with PET-MAD and D3, 16 runs (164 atoms): 298 to 764 s each on 4 vCPUs (AMD EPYC).", "r²SCAN+rVV10 relaxation of the stack in our DFT code, 16 runs (164 atoms): 52 to 127 s each on 16 vCPUs (AMD EPYC)."]}